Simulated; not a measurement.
{"formula": "Li4Sr3Sn2N6", "space_group": "C2/m", "property": "relaxed structure and formation energy", "method": {"name": "r²SCAN", "program": "dft", "known_error": "On compounds other than oxides and halides in our tests, it missed measured formation enthalpies by 0.06 eV per atom and volumes by 1.6% on average. Its competing phases and elements may have used any of our builds. Put on one zero, their energies agreed within 0.13 meV per atom in nine of ten, but about one magnetic run in fifty ended in another state."}, "notes": ["A learned potential took the relaxation's first steps, and DFT finished it. No distortion of lower symmetry was looked for, except any that an order of spins or orbitals brings, so the crystal may be unstable against one.", "The values with spin–orbit coupling rest on a further run, with no atom moved. All the others leave it out.", "The hull is built from a list of measured and predicted phases of these elements, in the same method. Most of those were relaxed by a learned potential and then loosely by DFT, which in a few left the potential's cell as it was.", "A label such as Sr1 counts that element's sites, in the structure's order.", "The formation energy is relative to bcc Li, fcc Sr (ferromagnetic in r²SCAN, unlike the real metal; the moments lower that metal by about 8 meV per Sr atom), grey Sn and N₂ molecules.", "Our list of phases has no other structure of this formula, so none was compared.", "The gap in r²SCAN is typically 20 to 30% too narrow, by our tests."], "values": {"formation_energy_eV_per_atom": -0.559, "energy_above_hull_meV_per_atom": 4, "cohesive_energy_eV_per_atom": 3.69, "band_gap_eV": 1.88, "gap_is_direct": true, "least_direct_gap_eV": 1.88, "density_g_per_cm3": 4.67, "volume_Å3_per_atom": 14.5, "magnetic_order": "none", "formation_energy_with_spin_orbit_eV_per_atom": -0.558, "band_gap_with_spin_orbit_eV": 1.88, "least_direct_gap_with_spin_orbit_eV": 1.88, "dimensions_of_bonding": 3, "is_polar": false, "nearest_neighbours_Å": {"Li–N": 1.95, "Sn–N": 2.03, "Sr–N": 2.63}, "neighbours": {"Li": "4 N (3 at 1.95 to 2.15 and 1 at 2.75 Å) and 2 Li at 2.26 and 2.35 Å [LiN₄, with angles of 90 to 124°]", "Sr1": "6 N (2 at 2.82 and 4 at 2.86 Å) [SrN₆ octahedron, angles 76 to 104°]", "Sr2": "6 N (2 at 2.63, 2 at 2.73 and 2 at 2.99 Å) and 2 Li at 2.96 Å", "Sn": "4 N (2 at 2.03, 1 at 2.12 and 1 at 2.23 Å), 2 Li at 2.80 Å and 1 Sn at 2.88 Å [SnN₄ tetrahedron, angles 97 to 119°]", "N1": "2 Sn at 2.12 and 2.23 Å (83° apart), 3 Sr (2 at 2.73 and 1 at 2.82 Å) and 2 Li at 2.75 Å", "N2": "3 Li (1 at 1.95, 1 at 2.03 and 1 at 2.15 Å), 1 Sn at 2.03 Å and 3 Sr (1 at 2.63, 1 at 2.86 and 1 at 2.99 Å)"}, "shortest_distances_of_other_pairs_Å": {"Sr–Sn": 3.26, "Sr–Sr": 3.44}, "lowest_mixture_of_other_formulas": [{"formula": "SrN2", "space_group": "I4/mmm", "share_of_atoms": 0.55, "formation_energy_eV_per_atom": -0.654, "structure_is_from": "the Materials Project"}, {"formula": "Li13Sn5", "space_group": "P-3m1", "share_of_atoms": 0.3, "formation_energy_eV_per_atom": -0.439, "structure_is_from": "the Materials Project"}, {"formula": "Li2SnN2", "space_group": "P-3m1", "share_of_atoms": 0.083, "formation_energy_eV_per_atom": -0.375, "structure_is_from": "the Materials Project"}, {"formula": "LiSrSn2", "space_group": "Pnma", "share_of_atoms": 0.067, "formation_energy_eV_per_atom": -0.601, "structure_is_by_analogy": true}], "energy_above_that_mixture_meV_per_atom": 4}, "structure": {"cell": {"a": 6.175, "b": 10.829, "c": 6.517, "beta": 93.45}, "sites": [["Li", "8j", 0.1328, 0.3077, 0.8878], ["Sr", "2a", 0, 0, 0], ["Sr", "4h", 0, 0.1796, 0.5], ["Sn", "4i", 0.3979, 0, 0.693], ["N", "4i", 0.2675, 0, 0.366], ["N", "8j", 0.2068, 0.338, 0.1909]], "relaxed_in": "r²SCAN", "before_relaxation": {"source": "a guess, made by putting other elements into another crystal's structure, and relaxing or resizing it with learned potentials", "space_group": "C2/m", "cell": {"a": 6.182, "b": 10.877, "c": 6.522, "beta": 93.32}, "sites": [["Li", "8j", 0.1328, 0.3067, 0.8872], ["Sr", "2a", 0, 0, 0], ["Sr", "4h", 0, 0.1774, 0.5], ["Sn", "4i", 0.3995, 0, 0.6947], ["N", "4i", 0.2672, 0, 0.3678], ["N", "8j", 0.2067, 0.3391, 0.1898]]}}, "notes_on_the_results": {"notes": ["Through its 4 N, Li shares edges with 2 Li, 3 Sr and 1 Sn, and corners with 3 Li (Li–N–Li 98 to 108°), 6 Sr and 3 Sn. Through its 6 N, Sr1 shares edges with 4 Li, 4 Sr and 2 Sn, and corners with 8 Li, 4 Sr (Sr–N–Sr 162°) and 4 Sn. Through its 6 N, Sr2 shares edges with 4 Li, 5 Sr and 2 Sn, and corners with 8 Li, 2 Sr (Sr–N–Sr 162°) and 4 Sn. Through its 4 N, Sn shares edges with 2 Li, 3 Sr and 1 Sn, and corners with 6 Li and 6 Sr.", "The relaxed crystal is itself among the listed phases, one built by analogy with a form of Li₄Sr₃Ge₂N₆.", "No moments survive from a start with parallel spins.", "The band gap is direct, at Γ."]}, "run_times": {"relaxation_and_ground_state": ["The learned potential PET-MAD, first guess at the structure, which DFT may not use (15 atoms): 16 s on 4 vCPUs (AMD EPYC).", "r²SCAN single point, 2 runs (15 atoms): 8 s (36 k-points) and 20 s (45 k-points, spin-polarised) on 4 vCPUs (Intel Xeon).", "r²SCAN single point (15 atoms, 180 k-points): 7 s on 16 vCPUs (Intel Xeon).", "r²SCAN relaxation (15 atoms, 45 k-points, 5 steps): 7 s on 16 vCPUs (Intel Xeon).", "r²SCAN single point with band energies (15 atoms, 45 k-points, bands at 110 k-points): 8 s on 16 vCPUs (Intel Xeon).", "r²SCAN single point with band energies (15 atoms, 45 k-points, bands at 5 k-points): 9 s on 4 vCPUs (Intel Xeon).", "r²SCAN+SOC single point with band energies (15 atoms, 36 k-points, bands at 12 k-points): 10 s on 16 vCPUs (Intel Xeon).", "Together these used 12 vCPU-minutes."]}}